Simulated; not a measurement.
{"formula": "Ni3B7O13Cl", "space_group": "F-43c", "property": "surface energy and band edges", "of": {"face": "(3 1 1)", "terminations": ["O (out of 3 O), with O at 0.41 Å, B5OCl at 0.77 Å, O at 1.05 Å, 3 O at 1.18 Å, BO at 1.34 Å, Ni3O2 at 1.65 Å, 3 O at 1.78 Å and BO at 1.97 Å beneath it as cut", "BO, with 2 O (out of 3 O) at 0.20 Å and Ni3O2 at 0.33 Å beneath it as cut"]}, "method": {"name": "r²SCAN+U (U = 2.4 eV on Ni) on a slab", "program": "dft"}, "notes": ["The cut isn't flat, but goes round some atoms.", "The cut breaks 6.7 B–O (1.43 to 1.67 Å), 5.9 Ni–O (2.01 Å) and 4.2 Ni–Cl (3.00 Å) bonds per nm², for the two new faces together.", "The slab's two sides differ, so its energy and stress are their means, and any pair of numbers is in the order of the terminations.", "The slab is bare and stoichiometric. A learned potential (PET-OMat) chose its cut and starting positions, from which r²SCAN+U relaxed it, with its middle held.", "The remaining notes are on the crystal's structure and ground state.", "In our tests on oxides of divalent Mn or Ni, the gap in r²SCAN with a U was mostly too narrow, by up to 1.8 eV.", "r²SCAN+U can choose the wrong magnetic order, or give one to a crystal that really has none."], "caution": "Some of these results are doubtful; see the notes after them.", "values": {"mean_surface_energy_J_per_m2": null, "ionisation_energy_eV": null, "electron_affinity_eV": null}, "structure": {"cell": {"a": 11.988}, "sites": [["Ni", "24c", 0, 0.25, 0.25], ["B", "24d", 0.25, 0, 0], ["B", "32e", 0.0805, 0.0805, 0.0805], ["O", "8a", 0, 0, 0], ["O", "96h", 0.0182, 0.0984, 0.1803], ["Cl", "8b", 0.25, 0.25, 0.25]], "relaxed_in": "r²SCAN+U (U = 2.4 eV on Ni)", "starting_structure": "a calculated one from the Materials Cloud three-dimensional crystals database, as copied in the data set Massive Atomic Diversity", "slab": {"atoms": 240, "thickness_A": 18.1, "surface_cell": {"a": 8.48, "b": 14.68, "gamma": 106.8}}}, "ground_state": {"method": "r²SCAN+U", "program": "dft", "energy_above_hull_meV_per_atom": 13, "magnetic_order": "antiferromagnetic"}, "notes_on_the_results": {"notes": ["The slab, or the cell that it's set against, may not have kept the crystal's state of spins and orbitals, since the slab has under a quarter of that cell's gap. More than 3.5 Å below the face, neighbouring atoms move 0.5 Å against each other as the slab relaxes, so it may no longer be a piece of this crystal. So its figures are unreliable, and none is given as a value.", "In the slab's middle, the orbitals that have a U started from the crystal's own filling. Near its faces they went on from a thinner slab's, which had started from that too. The free atoms were slightly shaken. Some or all of the outer Ni ions ended in another filling than the crystal's. The outer ions' other fillings weren't searched, and one may lie lower.", "The remaining notes are on the crystal's structure and ground state.", "The crystal lies 13 meV per atom above another structure of this formula, in space group Pca2_1."], "on_the_method": {"known_error": "None applies, since it gives no value."}}, "run_times": {"this_property": ["The learned potential PET-OMat, first guess at the structure, which DFT may not use (48 atoms): 13 s on 4 vCPUs (AMD EPYC).", "The learned potential PET-OMat, screening and relaxations of candidate slabs, 8 runs: from 7 s (at most 96 atoms) to 12 min (at most 200 atoms, 4 faces) on 16 vCPUs, summing to 36 min.", "r²SCAN+U relaxation in a fixed cell, 10 runs (spin-polarised): from 2.1 min (48 atoms, 36 k-points, 8 steps) to 55 min (144 atoms, 25 k-points, cell with vacuum, 9 steps) on 16 vCPUs, summing to 1.9 h.", "r²SCAN+U relaxation in a fixed cell, 3 runs (spin-polarised): from 11 min (48 atoms, 504 k-points, 9 steps) to 1.7 h (240 atoms, 15 k-points, cell with vacuum, 15 steps) on 32 vCPUs (Intel Xeon), summing to 2.1 h.", "r²SCAN+U single point, 23 runs (spin-polarised): from 28 s (48 atoms, 36 k-points) to 72 min (288 atoms, 6 k-points, cell with vacuum) on 16 vCPUs, summing to 6.6 h.", "r²SCAN+U single point, 5 runs (spin-polarised, cell with vacuum): from 25 min (240 atoms, 28 k-points) to 2.3 h (288 atoms, 21 k-points) on 32 vCPUs (Intel Xeon), summing to 6.8 h.", "r²SCAN+U single point with band energies, 3 runs (spin-polarised): from 10 s (48 atoms, 16 k-points, bands at 1 k-point) to 37 min (144 atoms, 49 k-points, bands at 20 k-points, cell with vacuum) on 16 vCPUs, summing to 49 min.", "r²SCAN+U single point with band energies (240 atoms, 28 k-points, bands at 17 k-points, spin-polarised, cell with vacuum): 44 min on 32 vCPUs (Intel Xeon).", "HSE06 single point (48 atoms, 16 k-points, spin-polarised): 42 s on 16 vCPUs (AMD EPYC).", "Together these used 465 vCPU-hours.", "These runs were for 8 cuts of its faces together."]}}